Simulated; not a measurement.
{"material": "amorphous SiO₂/largely crystalline HfO₂ with an oxide layer of 50% Mg and 50% Th", "family": "dipole layers between amorphous silica and largely crystalline hafnia", "design": {"dopant": "Th", "codopant": "Mg", "share": 50}, "added_cations_1e14_per_cm2": {"Mg": 3.63, "Th": 3.63}, "method": "Learned potentials made this structure. NEP89 quenched the two films, and PET-MAD relaxed them, and then, with every mass set to 25 u, melted the middle of the stack at 5000 K, held it at 3200 K for 4.5 ps, cooled it to 1400 K in 9 ps and then to 100 K, and relaxed it. r²SCAN at 500 eV (PAW, Γ point, dipole correction) then relaxed it for up to 12 steps, towards 0.12 eV/Å. Atoms tagged 0 stayed where the potentials put them, and those tagged 2 moved as one body. The undoped stacks' and crystalline oxides' values were calculated beforehand in the DFT code, with the same PAW files. A threshold shift is the vacuum step of a blank, which is the same stack with a layer of HfO₂, less this stack's.", "check_against_measurements": "This method missed its check: for six elements, differences between mean shifts were 0.32 V off, where 0.25 was allowed and predicting no change gives 0.44. That supports a large change's direction, and not its size. The other quantities are unchecked. No measured shift was compared for Th.", "limits": "There is no silicon channel, gate metal or fixed charge, and the layer was put at the interface by hand. The potentials have no explicit long-range electrostatics. PET-MAD's energies favour large dipoles more than r²SCAN's do, so it probably exaggerates differences between layers. The slab's free faces can set its gap. The melt's height is fixed by an assumed volume for each oxide, which the added thickness mostly repeats.", "note": "This is one small glass. Its step scatters from glass to glass by 0.6 to 1.2 V, depending on the layer, so only the mean of many is a prediction. A state's shares are as the DFT code divides it among the atoms, and another division would give other shares.", "zero_of_the_shifts": "The blank only adds HfO₂ to HfO₂, which should shift nothing, yet its vacuum step lies 0.26 ± 0.05 V from that of the stack with no layer, for an unknown cause. So the zero of these shifts is unsure by about that much, and those from the blank were mostly more negative than the measured ones.", "threshold_shift_of_all_cells_V": {"mean": -0.279, "standard_error": 0.066, "cells": 128, "mean_from_the_stack_with_no_layer": -0.014}, "r2SCAN": {"vacuum_step_hafnia_less_silica_eV": -0.845, "slab_gap_eV": 4.011, "highest_filled_state_shares": {"Si": 0.04, "O": 0.94, "Hf": 0.0, "Th": 0.0, "Mg": 0.02}, "lowest_empty_state_shares": {"Si": 0.04, "O": 0.43, "Hf": 0.11, "Th": 0.38, "Mg": 0.03}, "threshold_shift_V": -1.068, "largest_force_left_eV_per_angstrom": 0.272, "dopants": {"Mg": {"effective_coordination_number": 3.61, "oxygen_bond_angstrom": 1.986, "share_of_its_oxygens_on_Si": 0.79, "share_of_its_oxygens_on_Hf": 0.29}, "Th": {"effective_coordination_number": 5.68, "oxygen_bond_angstrom": 2.327, "share_of_its_oxygens_on_Si": 0.54, "share_of_its_oxygens_on_Hf": 0.54}}, "Si_O_Si_bridges": 39, "oxygens_on_one_Si": 18, "O_O_bonds": 0}, "structure_from_the_learned_potentials": {"cell_angstrom": [10.5, 10.5, 29.0], "elements": "Si Si O O O O Si Si O Si Si Si O O Si O O O O O Si Si Si O Si Si O O Si Si O Si O O O O O Si Si O O O O O O O O O O O Si O Si O O O Si O O O Si O O O O O O O O Si Si O O O O O O O O Hf Hf O Hf Hf O O Hf O O Hf Hf O O O Hf O O O O O O O Hf O O Hf Hf Hf Hf O O Hf Hf O O O Hf Hf O O O O O O Hf O O Hf Hf O O O O Hf O O Hf O O O Hf O Hf O O O O Th Mg O O O O Th O Mg Th Mg O O Th O O Mg", "tags": "01010001011101111101010101100000111011110001101110110101101000011001101012222211222222211221121212121111111222211221222111212212121221111122111111111111111111111111", "positions_angstrom": [[0.085, 1.847, 6.375], [0.142, 9.475, 9.835], [5.733, 1.923, 9.037], [9.553, 4.813, 12.28], [9.48, 2.924, 5.744], [9.494, 8.159, 6.315], [8.336, 3.964, 6.37], [9.916, 3.427, 13.082], [6.788, 7.422, 6.085], [10.242, 5.075, 10.818], [6.832, 2.151, 10.296], [2.752, 0.662, 13.531], [6.843, 3.628, 5.796], [4.494, 6.29, 11.173], [5.408, 7.633, 11.038], [2.71, 4.154, 17.985], [5.15, 8.543, 12.398], [1.878, 9.862, 13.072], [8.656, 5.58, 6.266], [8.102, 7.409, 14.066], [0.212, 9.227, 6.666], [1.143, 8.565, 12.527], [4.4, 2.756, 8.642], [2.067, 7.195, 12.652], [8.275, 7.118, 6.747], [8.381, 7.526, 9.93], [1.341, 5.071, 10.85], [4.267, 8.167, 5.304], [3.259, 9.254, 6.054], [3.869, 7.798, 8.422], [1.657, 8.867, 5.942], [5.261, 3.991, 6.057], [6.132, 4.6, 15.084], [9.476, 6.364, 10.268], [8.262, 10.129, 13.163], [4.216, 2.88, 5.432], [0.515, 0.486, 10.247], [7.643, 1.145, 13.056], [4.703, 8.932, 13.92], [3.687, 3.382, 9.946], [1.594, 2.156, 5.826], [10.28, 0.24, 6.179], [2.362, 7.375, 8.85], [4.854, 8.288, 9.667], [8.984, 9.288, 15.574], [8.092, 7.309, 8.367], [8.306, 1.761, 9.64], [3.065, 1.499, 12.19], [6.64, 3.657, 10.772], [3.715, 9.208, 7.624], [4.467, 4.726, 15.306], [7.026, 7.407, 10.835], [5.203, 6.975, 5.983], [3.686, 3.408, 15.824], [8.313, 3.641, 7.951], [8.748, 2.341, 12.984], [8.838, 8.868, 14.021], [0.012, 2.103, 7.976], [9.104, 8.974, 10.126], [4.516, 6.73, 7.422], [3.172, 1.799, 6.103], [5.078, 5.465, 5.357], [3.427, 1.845, 7.714], [1.004, 8.536, 10.909], [10.064, 3.668, 9.942], [3.462, 0.288, 5.546], [4.916, 3.97, 7.669], [4.165, 10.488, 14.111], [6.768, 1.197, 11.666], [9.313, 2.744, 8.845], [2.662, 6.609, 14.125], [0.502, 9.185, 8.284], [0.561, 1.248, 17.707], [4.33, 4.238, 21.884], [1.853, 2.483, 23.641], [4.662, 5.988, 23.695], [9.912, 2.48, 23.696], [1.853, 5.985, 23.642], [8.271, 0.837, 18.147], [9.41, 5.942, 18.199], [3.219, 9.485, 22.168], [7.102, 9.486, 23.64], [5.807, 7.734, 23.27], [0.556, 4.23, 23.271], [4.33, 0.736, 21.884], [1.802, 7.735, 21.683], [0.555, 7.731, 23.27], [5.452, 7.676, 17.98], [5.865, 2.19, 16.741], [0.558, 0.731, 23.271], [8.47, 9.484, 22.168], [0.097, 4.198, 17.904], [0.138, 7.534, 17.89], [9.582, 0.732, 21.883], [7.355, 3.124, 15.963], [7.052, 7.731, 21.683], [3.261, 0.745, 18.01], [1.853, 9.483, 23.641], [0.537, 9.6, 19.46], [7.104, 5.986, 23.643], [6.927, 1.522, 14.484], [2.923, 7.792, 18.143], [6.706, 4.171, 19.609], [2.988, 2.525, 19.956], [2.944, 9.572, 20.054], [1.472, 7.729, 19.537], [1.495, 4.233, 19.612], [3.218, 5.987, 22.169], [5.805, 0.734, 23.271], [4.661, 9.484, 23.695], [7.1, 2.483, 23.64], [4.247, 9.402, 18.473], [1.72, 0.844, 19.497], [9.913, 5.982, 23.693], [1.802, 4.234, 21.685], [3.59, 7.91, 14.512], [8.469, 2.481, 22.169], [8.469, 5.982, 22.168], [4.659, 2.487, 23.696], [8.173, 9.397, 19.941], [0.405, 2.489, 19.88], [5.859, 10.359, 17.709], [9.58, 4.23, 21.884], [5.648, 2.292, 19.518], [3.219, 2.486, 22.168], [7.052, 0.733, 21.684], [8.138, 2.54, 20.074], [5.804, 4.235, 23.272], [9.41, 2.501, 18.432], [7.05, 4.236, 21.685], [5.629, 6.024, 19.891], [1.802, 0.736, 21.684], [9.58, 7.733, 21.881], [6.812, 7.712, 19.611], [8.178, 5.91, 19.898], [2.892, 5.948, 20.01], [6.809, 0.571, 19.52], [5.302, 4.373, 18.128], [4.331, 7.736, 21.882], [9.912, 9.482, 23.695], [4.241, 2.641, 18.045], [0.375, 5.955, 19.762], [4.171, 6.05, 18.394], [5.591, 9.398, 19.99], [10.266, 8.356, 13.339], [1.98, 1.442, 14.711], [7.9, 4.006, 17.939], [9.541, 9.531, 17.754], [4.998, 4.493, 10.981], [3.694, 5.323, 13.954], [0.729, 2.757, 12.478], [8.748, 5.826, 16.19], [9.227, 2.48, 16.297], [1.706, 2.32, 10.665], [4.479, 6.02, 16.298], [9.942, 6.074, 14.607], [1.182, 3.001, 16.03], [5.879, 0.4, 15.78], [10.263, 4.033, 14.533], [7.998, 7.606, 17.904], [6.814, 6.994, 15.946], [5.923, 8.971, 14.998], [1.38, 6.239, 14.98], [2.398, 6.678, 10.631]]}, "structure_after_r2SCAN": {"cell_angstrom": [10.5, 10.5, 29.0], "elements": "Si Si O O O O Si Si O Si Si Si O O Si O O O O O Si Si Si O Si Si O O Si Si O Si O O O O O Si Si O O O O O O O O O O O Si O Si O O O Si O O O Si O O O O O O O O Si Si O O O O O O O O Hf Hf O Hf Hf O O Hf O O Hf Hf O O O Hf O O O O O O O Hf O O Hf Hf Hf Hf O O Hf Hf O O O Hf Hf O O O O O O Hf O O Hf Hf O O O O Hf O O Hf O O O Hf O Hf O O O O Th Mg O O O O Th O Mg Th Mg O O Th O O Mg", "tags": "01010001011101111101010101100000111011110001101110110101101000011001101012222211222222211221121212121111111222211221222111212212121221111122111111111111111111111111", "positions_angstrom": [[0.085, 1.847, 6.375], [0.118, 9.389, 9.839], [5.733, 1.923, 9.037], [9.595, 4.7, 12.287], [9.48, 2.924, 5.744], [9.494, 8.159, 6.315], [8.336, 3.964, 6.37], [9.896, 3.256, 13.027], [6.788, 7.422, 6.085], [10.266, 5.005, 10.824], [6.828, 2.064, 10.294], [2.711, 0.369, 13.43], [6.843, 3.628, 5.796], [4.514, 6.182, 11.049], [5.431, 7.518, 10.958], [2.417, 3.266, 17.662], [5.173, 8.427, 12.306], [1.888, 9.54, 12.997], [8.656, 5.58, 6.266], [7.855, 7.216, 13.677], [0.212, 9.227, 6.666], [1.11, 8.285, 12.449], [4.4, 2.756, 8.642], [2.083, 6.957, 12.525], [8.275, 7.118, 6.747], [8.394, 7.448, 9.928], [1.358, 4.963, 10.817], [4.267, 8.167, 5.304], [3.259, 9.254, 6.054], [3.869, 7.798, 8.422], [1.657, 8.867, 5.942], [5.261, 3.991, 6.057], [6.107, 4.264, 14.701], [9.486, 6.281, 10.264], [8.393, 9.934, 13.025], [4.216, 2.88, 5.432], [0.5, 0.387, 10.279], [7.672, 0.91, 12.913], [4.717, 8.73, 13.826], [3.695, 3.328, 9.979], [1.594, 2.156, 5.826], [10.28, 0.24, 6.179], [2.362, 7.375, 8.85], [4.879, 8.263, 9.639], [8.818, 8.778, 15.416], [8.092, 7.309, 8.367], [8.307, 1.745, 9.612], [3.025, 1.249, 12.124], [6.595, 3.498, 10.945], [3.715, 9.208, 7.624], [4.462, 4.349, 14.987], [7.038, 7.284, 10.791], [5.203, 6.975, 5.983], [3.576, 3.088, 15.396], [8.313, 3.641, 7.951], [8.698, 2.194, 12.902], [8.755, 8.555, 13.812], [0.012, 2.103, 7.976], [9.081, 8.906, 10.139], [4.516, 6.73, 7.422], [3.172, 1.799, 6.103], [5.078, 5.465, 5.357], [3.427, 1.845, 7.714], [0.946, 8.374, 10.851], [10.057, 3.61, 9.964], [3.462, 0.288, 5.546], [4.916, 3.97, 7.669], [4.132, 10.252, 14.039], [6.801, 0.951, 11.537], [9.313, 2.744, 8.845], [2.747, 6.332, 13.934], [0.502, 9.185, 8.284], [0.269, 0.721, 17.559], [4.178, 3.798, 21.647], [1.702, 2.042, 23.404], [4.511, 5.547, 23.458], [9.761, 2.04, 23.459], [1.702, 5.545, 23.405], [8.028, 0.406, 17.865], [9.278, 5.517, 18.017], [3.068, 9.044, 21.931], [6.951, 9.046, 23.403], [5.656, 7.293, 23.033], [0.404, 3.79, 23.034], [4.178, 0.295, 21.647], [1.65, 7.295, 21.446], [0.403, 7.291, 23.033], [5.348, 7.406, 17.707], [5.813, 2.026, 16.48], [0.407, 0.291, 23.034], [8.319, 9.043, 21.931], [-0.073, 3.784, 17.72], [0.02, 7.105, 17.664], [9.431, 0.292, 21.646], [7.328, 2.866, 15.667], [6.901, 7.291, 21.446], [2.927, 0.279, 17.8], [1.702, 9.043, 23.404], [0.407, 9.121, 19.296], [6.952, 5.546, 23.406], [6.891, 1.218, 14.305], [2.79, 7.38, 17.883], [6.508, 3.78, 19.378], [2.832, 2.052, 19.792], [2.818, 9.105, 19.839], [1.343, 7.253, 19.296], [1.384, 3.745, 19.356], [3.067, 5.547, 21.932], [5.653, 0.294, 23.034], [4.51, 9.044, 23.458], [6.948, 2.043, 23.403], [4.046, 9.03, 18.259], [1.506, 0.418, 19.3], [9.761, 5.541, 23.456], [1.651, 3.794, 21.448], [3.692, 7.601, 14.372], [8.318, 2.041, 21.932], [8.318, 5.542, 21.931], [4.508, 2.047, 23.459], [8.053, 9.008, 19.713], [0.223, 2.069, 19.661], [5.404, 10.38, 17.565], [9.428, 3.79, 21.647], [5.507, 1.897, 19.399], [3.068, 2.046, 21.931], [6.9, 0.293, 21.447], [7.972, 2.11, 19.816], [5.653, 3.795, 23.035], [9.235, 2.075, 18.179], [6.898, 3.795, 21.448], [5.529, 5.676, 19.587], [1.651, 0.296, 21.446], [9.429, 7.293, 21.644], [6.699, 7.352, 19.368], [8.047, 5.504, 19.703], [2.77, 5.469, 19.679], [6.667, 0.212, 19.33], [4.907, 3.89, 18.098], [4.179, 7.296, 21.645], [9.761, 9.041, 23.458], [4.201, 2.014, 17.85], [0.245, 5.503, 19.544], [4.12, 5.742, 18.111], [5.478, 9.027, 19.706], [10.244, 7.988, 13.282], [1.87, 1.012, 14.613], [7.717, 3.7, 17.701], [9.425, 9.126, 17.597], [4.96, 4.348, 11.256], [3.778, 5.066, 13.612], [0.712, 2.584, 12.446], [8.69, 5.524, 15.913], [9.12, 2.106, 16.084], [1.723, 2.2, 10.626], [4.511, 5.575, 16.076], [10.104, 5.802, 14.529], [1.133, 2.597, 15.878], [5.79, 0.205, 15.608], [10.215, 3.792, 14.502], [7.887, 7.204, 17.694], [6.818, 6.732, 15.648], [5.914, 8.79, 14.921], [1.526, 5.944, 14.855], [2.475, 6.497, 10.531]]}, "run_times": ["melt and quench of 2 cells with the learned potential PET-MAD, 64 runs (164 atoms): 2,047 to 6,307 s each on 4 vCPUs (AMD EPYC, Intel Xeon).", "r²SCAN relaxation, 128 runs (164 atoms): 174 to 1,179 s each on 16 vCPUs (AMD EPYC, Intel Xeon).", "HSE06 single point, 4 runs (164 atoms): 700 to 747 s each on 16 vCPUs (AMD EPYC)."]}